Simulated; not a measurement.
{"formula": "K2ZnBr4", "space_group": "P2_1", "property": "phonon spectrum", "method": {"name": "harmonic phonons by finite displacements in r²SCAN+rVV10", "program": "The DFT code for the forces and phonopy 4.13 for the interpolation, with our own scripts for the force constants and sums", "known_error": "In our tests of r²SCAN on insulators without moments, the highest optical frequency at Γ, without any longitudinal shift, was typically 1.3% from the measured one (91 crystals) and the entropy at 298 K 1.2% (62), with nine in ten within about 6 and 4%, but one soft polar mode was 30% too low."}, "notes": ["The force constants are from frozen waves at 8 distinct wavevectors, on a superlattice that is at least 14 Å across.", "The LO–TO splitting is from Born charges and ε∞ found by perturbation theory with r²SCAN.", "The optical frequencies at Γ are without the shift of the longitudinal modes.", "The sums over the modes are given whether or not the crystal survives to each temperature, and leave out anharmonicity and thermal expansion.", "An instability between the calculated wavevectors could be missed, as could a weak one to a uniform strain.", "The Debye temperature is that of a Debye spectrum with the same mean frequency, and can lie far from the usual one, which rests on the sound waves.", "The dispersion's lines are in the reciprocal axes of the conventional cell, and run from Γ up to the wave that doubles the primitive cell. A point with * is interpolated, which is least sure for the lowest branches, and can make a real mode imaginary. At ζ = 0 the longitudinal modes have their shift for that direction.", "Wavevectors q are in the reciprocal axes of the conventional cell.", "The remaining notes are on the crystal's structure and ground state.", "The gap of a halide in r²SCAN+rVV10 is typically 25 to 35% too narrow, by our tests."], "caution": "Some of these results are doubtful; see the notes after them.", "structure": {"cell": {"a": 7.167, "b": 7.399, "c": 8.934, "beta": 108.71}, "sites": [["K", "2a", 0.2124, 0, 0.05], ["K", "2a", 0.2704, -0.0021, 0.571], ["Zn", "2a", 0.2189, 0.5308, 0.7961], ["Br", "2a", 0.0181, 0.2634, 0.7427], ["Br", "2a", 0.0241, 0.2702, 0.2703], ["Br", "2a", 0.4006, 0.5582, 0.073], ["Br", "2a", 0.419, 0.5506, 0.6272]], "relaxed_in": "r²SCAN+rVV10", "starting_structure": "a measured one from the Crystallography Open Database"}, "values": {"has_imaginary_modes": null, "highest_frequency_cm-1": 240, "optical_frequencies_at_gamma_cm-1": [34, 38, 39, 40, 42, 47, 53, 55, 58, 64, 68, 70, 73, 78, 80, 82, 83, 87, 92, 98, 99, 102, 103, 107, 109, 113, 116, 119, 120, 141, 144, 179, 181, 204, 206, 219, 221, 226, 227], "highest_longitudinal_frequency_at_gamma_cm-1": 240, "frequencies_at_zone_boundary_cm-1": {"q = (1/2, 0, 1/2)": [13, 23, 29, 31, 35, 39, 44, 46, 48, 50, 56, 57, 61, 62, 65, 70, 77, 80, 82, 91, 93, 95, 96, 98, 99, 104, 108, 109, 117, 123, 128, 129, 137, 139, 180, 180, 205, 205, 219, 221, 228, 238], "q = (1/2, 1/2, 0)": [22, 22, 30, 30, 43, 43, 46, 46, 53, 53, 57, 57, 64, 64, 74, 74, 81, 81, 83, 83, 90, 90, 98, 98, 104, 104, 113, 113, 117, 117, 129, 129, 138, 138, 178, 178, 212, 212, 221, 221, 226, 226], "q = (0, 0, 1/2)": [23, 27, 29, 30, 41, 41, 43, 44, 49, 51, 54, 58, 63, 63, 69, 75, 77, 79, 81, 86, 91, 91, 94, 97, 99, 101, 108, 109, 114, 114, 125, 135, 139, 149, 180, 181, 205, 205, 220, 224, 227, 238], "q = (0, 1/2, 0)": [23, 23, 27, 27, 35, 35, 39, 39, 56, 56, 64, 64, 70, 70, 74, 74, 78, 78, 86, 86, 92, 92, 101, 101, 103, 103, 111, 111, 117, 117, 120, 120, 140, 140, 177, 177, 212, 212, 221, 221, 227, 227], "q = (1/2, 0, 0)": [23, 28, 35, 35, 39, 42, 44, 47, 48, 51, 53, 56, 60, 66, 68, 70, 79, 79, 80, 82, 85, 86, 92, 101, 103, 103, 108, 110, 111, 124, 130, 136, 142, 142, 179, 182, 204, 208, 219, 220, 230, 236], "q = (0, 1/2, 1/2)": [24, 24, 31, 31, 35, 35, 44, 44, 52, 52, 63, 63, 69, 69, 75, 75, 79, 79, 85, 85, 91, 91, 98, 98, 107, 107, 110, 110, 115, 115, 123, 123, 138, 138, 178, 178, 209, 209, 220, 220, 230, 230], "q = (1/2, 1/2, 1/2)": [24, 24, 28, 28, 39, 39, 47, 47, 53, 53, 57, 57, 64, 64, 71, 71, 79, 79, 92, 92, 94, 94, 99, 99, 106, 106, 109, 109, 119, 119, 124, 124, 134, 134, 177, 177, 212, 212, 221, 221, 227, 227]}, "dispersion_cm-1": {"(ζ, 0, 0)": {"ζ = 0": [0, 0, 0, 34, 38, 39, 40, 42, 47, 53, 55, 58, 64, 68, 70, 74, 78, 80, 82, 83, 87, 92, 99, 99, 102, 104, 107, 109, 113, 118, 120, 140, 141, 146, 179, 182, 204, 208, 219, 221, 226, 239], "ζ = 1/4*": [14, 24, 27, 33, 36, 38, 42, 44, 48, 52, 55, 58, 60, 66, 69, 73, 79, 79, 80, 84, 85, 93, 95, 99, 103, 103, 107, 109, 114, 121, 124, 139, 141, 144, 179, 182, 204, 208, 219, 220, 228, 238], "ζ = 1/2": [23, 28, 35, 35, 39, 42, 44, 47, 48, 51, 53, 56, 60, 66, 68, 70, 79, 79, 80, 82, 85, 86, 92, 101, 103, 103, 108, 110, 111, 124, 130, 136, 142, 142, 179, 182, 204, 208, 219, 220, 230, 236]}, "(0, ζ, 0)": {"ζ = 0": [0, 0, 0, 38, 39, 40, 42, 44, 48, 53, 55, 58, 64, 68, 71, 73, 78, 80, 82, 83, 87, 92, 98, 102, 103, 106, 109, 113, 116, 119, 119, 125, 141, 144, 179, 181, 206, 216, 220, 221, 227, 229], "ζ = 1/4*": [12, 16, 25, 34, 34, 38, 41, 42, 51, 55, 58, 62, 67, 67, 72, 74, 78, 81, 82, 86, 86, 94, 98, 101, 102, 106, 111, 112, 116, 118, 118, 124, 140, 143, 178, 179, 208, 215, 220, 221, 226, 228], "ζ = 1/2": [23, 23, 27, 27, 35, 35, 39, 39, 56, 56, 64, 64, 70, 70, 74, 74, 78, 78, 86, 86, 92, 92, 101, 101, 103, 103, 111, 111, 117, 117, 120, 120, 140, 140, 177, 177, 212, 212, 221, 221, 227, 227]}, "(0, 0, ζ)": {"ζ = 0": [0, 0, 0, 34, 38, 39, 40, 42, 47, 53, 55, 58, 64, 68, 70, 73, 78, 80, 82, 83, 87, 92, 98, 99, 102, 103, 107, 109, 113, 116, 120, 136, 141, 149, 179, 181, 204, 207, 219, 226, 226, 239], "ζ = 1/4*": [14, 15, 26, 34, 37, 40, 41, 43, 47, 53, 56, 57, 62, 65, 70, 75, 78, 79, 81, 87, 89, 92, 94, 99, 101, 103, 105, 111, 113, 116, 122, 136, 140, 149, 180, 181, 204, 206, 219, 225, 227, 238], "ζ = 1/2": [23, 27, 29, 30, 41, 41, 43, 44, 49, 51, 54, 58, 63, 63, 69, 75, 77, 79, 81, 86, 91, 91, 94, 97, 99, 101, 108, 109, 114, 114, 125, 135, 139, 149, 180, 181, 205, 205, 220, 224, 227, 238]}}, "density_of_states": {"bin_width_cm-1": 20, "percent_of_modes": [1, 13, 13, 14, 15, 14, 8, 2, 4, 1, 7, 8]}, "mean_frequency_cm-1": 103, "mean_frequency_by_element_cm-1": {"K": 101, "Zn": 154, "Br": 92}, "debye_temperature_of_the_mean_frequency_K": 198, "widest_gap_cm-1": 28, "branch_groups": [{"branches": 34, "range_cm-1": [0, 149], "kinetic_energy_percent": {"Br": 58, "K": 35}}, {"branches": 2, "range_cm-1": [177, 182], "kinetic_energy_percent": {"Br": 97}}, {"branches": 6, "range_cm-1": [204, 240], "kinetic_energy_percent": {"Zn": 57, "Br": 41}}], "zero_point_energy_meV_per_atom": 19.2, "vibrational_free_energy_meV_per_atom": {"50 K": 17, "100 K": 8, "200 K": -23, "298 K": -67, "600 K": -245, "1000 K": -541}, "vibrational_entropy_J_per_K_mol_atoms": {"50 K": 10.4, "100 K": 22.4, "200 K": 37.7, "298 K": 47.3, "600 K": 64.5, "1000 K": 77.2}, "isochoric_heat_capacity_J_per_K_mol_atoms": {"50 K": 13.8, "100 K": 20.3, "200 K": 23.5, "298 K": 24.3, "600 K": 24.8, "1000 K": 24.9}, "isochoric_specific_heat_at_298_K_J_per_g_K": 0.367, "mean_on_site_force_constant_N_per_m": {"K": 26, "Zn": 115, "Br": 56}, "rms_displacement_along_one_axis_at_298_K_Å": null, "rms_displacement_along_one_axis_at_0_K_Å": null, "rms_displacement_by_axis_at_298_K_Å": null}, "ground_state": {"method": "r²SCAN+rVV10", "program": "dft", "energy_above_hull_meV_per_atom": 0, "magnetic_order": "none"}, "notes_on_the_results": {"notes": ["The zone's boundary is listed only where a wave doubles the cell. The softest mode there has 68% of its kinetic energy on Br, 17% on K and 16% on Zn.", "A mode at Γ or on the zone's boundary is too soft, beside the calculation's noise, to be sure of its frequency or that it's real, so the displacements are unsettled and may be far off, and the sums at 50 to 200 K are less sure than the rest."]}, "run_times": {"this_property": ["r²SCAN+rVV10 single point (14 atoms, 32 k-points): 21 s on 4 vCPUs (AMD EPYC).", "r²SCAN+rVV10 single point, 189 runs: from 7 s (14 atoms, 32 k-points) to 18 s (28 atoms, 16 k-points) on 16 vCPUs (AMD EPYC), summing to 39 min.", "r²SCAN DFPT permittivity and Born charges with their ground state (14 atoms, 24 k-points, further k-points of its own for the field's response): 23 s on 16 vCPUs (AMD EPYC).", "phonopy, phonon spectrum and thermal properties from given force constants (14 atoms): 3 s on 4 vCPUs (AMD EPYC).", "phonopy, phonon density of states from given force constants (14 atoms): 2 s on 4 vCPUs (AMD EPYC).", "phonopy, phonon dispersion from given force constants (14 atoms): 2 s on 4 vCPUs (AMD EPYC).", "Together these used 11 vCPU-hours."]}}